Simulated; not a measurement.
{"formula": "Pu3Cl3F5", "space_group": "P-62m", "property": "orbital make-up of the electronic states", "method": {"name": "r²SCAN+U (U = 1 eV on Pu), with Löwdin's projections of the states", "program": "dft", "known_error": "We haven't tested it with a U on an f shell, and without a U another choice of orbitals often changes a share by 10 to 60% of itself, and typically moves a centre by 0.1 eV, or by 0.3 for an early metal's d and 0.7 for a metal's p."}, "notes": ["The DFT code projects the states on free atoms' orbitals, made orthogonal by Löwdin's method, and our own script averages over energy, so counts and shares are approximate.", "A shell's centre is the mean energy of the middle 80% of its filled states, over all its element's atoms, and its marks are the means around their 10% and 90% points. Its count includes its share of the bonds, so a formally empty shell has one too.", "What a shell has below the lowest energy that is counted, as in the 2s bands of N, O and F, is left out, so its count can be short.", "Energies are from the Fermi level, and states are counted down to −12 eV. A shell may have gaps between its marks, so its centre is a mean and needn't be a level. Weight in a distant band can pull a mark far out, and the centre too.", "The U lowers the filled states of the shell that it acts on and raises the empty ones, so these figures depend on its size.", "In reality the 5f states of Pu are much changed by spin–orbit coupling and by correlation, which are left out, so their figures are only a rough guide.", "Densities of states are of both spins, and are converged to about 5%, except beside narrow peaks and in dips. Those at the Fermi level are averaged over about 0.1 eV, so beside a steep edge they take in its tail.", "The rest of the states lies in shells that aren't named, such as most elements' outer s, or in no orbital, as between the atoms. Most metals' empty p shells aren't projected on, so their neighbours' counts and shares take in part of that weight.", "The d shell of Pu is wide enough to take in part of the neighbours' states, so its weight in the filled states and at the Fermi level can be too high.", "The remaining notes are on the crystal's structure and ground state.", "The ground state's moments on plutonium are the spins alone, without the orbital moments that spin–orbit coupling brings. The real moments on plutonium, and their order, may be quite different, and in many such metals they vanish.", "r²SCAN+U can choose the wrong magnetic order, or give one to a crystal that really has none."], "caution": "The crystal's structure or ground state is in some doubt; see the notes after the results.", "structure": {"cell": {"a": 7.364, "c": 5.516}, "sites": [["Pu", "3f", 0.3549, 0, 0], ["Cl", "3g", 0.3236, 0, 0.5], ["F", "2c", "1/3", "2/3", 0], ["F", "3f", 0.7142, 0, 0]], "relaxed_in": "r²SCAN+U (U = 1 eV on Pu)", "starting_structure": "a calculated one from the Alexandria database"}, "values": {"filled_shells": {"Pu 6d": {"electrons_per_atom": 0.9, "centre_eV": -6.93, "lower_mark_eV": -8.8, "upper_mark_eV": -4.6}, "Pu 5f": {"electrons_per_atom": 5.5, "centre_eV": -1.77, "lower_mark_eV": -3.1, "upper_mark_eV": -0.9}, "Cl 3p": {"electrons_per_atom": 5.4, "centre_eV": -4.93, "lower_mark_eV": -6.1, "upper_mark_eV": -4.4}, "F 2p": {"electrons_per_atom": 5.5, "centre_eV": -7.58, "lower_mark_eV": -8.7, "upper_mark_eV": -6.9}}, "states_at_the_fermi_level_per_eV_per_atom": 0.86, "mean_states_per_eV_per_atom_in_ranges_from_the_fermi_level": {"−1.5 to 0 eV": 0.43, "−0.3 to 0 eV": 0.31, "0 to 0.3 eV": 0.6, "0 to 1.5 eV": 0.31}, "shares_at_the_fermi_level_percent": {"Pu 5f": 96, "F 2p": 1, "Pu 6d": 1, "Cl 3p": 1, "the rest": 1}, "states_at_the_fermi_level_per_eV_per_atom_of_its_element": {"Pu 6d": 0.027, "Pu 5f": 3.02, "Cl 3p": 0.026, "F 2p": 0.023}}, "ground_state": {"method": "r²SCAN+U", "program": "dft", "energy_above_hull_meV_per_atom": 98, "magnetic_order": "ferromagnetic", "kind_of_order_is_decided_in_this_method": false}, "notes_on_the_results": {"notes": ["Within 1.5 eV of the Fermi level the density of states, per eV and atom and averaged over about 0.1 eV, is highest (1.71) at −1.20 eV. It stays above half of that from −1.38 to −1.07 eV. Unaveraged, it is under 0.002, as in a gap or a very light band, from about −1.03 to −0.13 eV.", "The remaining notes are on the crystal's structure and ground state.", "The lowest calculated mixture of competing phases rests on the fitted energy of Pu, with which that metal's compounds can be off by 1 eV for each of its atoms. Alloys and other metal-rich compounds of Pu are left out in r²SCAN+U, and one of them might lower the mixture.", "The magnetic order is undecided, since the lowest states are too close to rank with confidence.", "The electrons with a U may settle in several states, and this is the lowest that a search found in this cell.", "The crystal comes out as a metal with its U, which suits insulators: a U favours moments, and an order of charges or orbitals that would open a gap can be missed."]}, "run_times": {"this_property": ["r²SCAN+U single point with density of states (11 atoms, 252 k-points, 1,452-point k-mesh for the density of states, spin-polarised): 91 s on 16 vCPUs (Intel Xeon)."]}}